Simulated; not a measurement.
{"formula": "BaAuGe", "space_group": "P2_13", "property": "electric field gradients and quadrupole couplings", "method": {"name": "r²SCAN", "program": "dft", "known_error": "These runs use's own PAW data, which differ from the ground state's."}, "notes": ["The gradients are for atoms at rest. Vzz is the tensor's principal value of largest size. A coupling is the size of eQVzz/h, for the isotope's tabulated quadrupole moment Q (Stone, IAEA, INDC(NDS)-0833, 2021).", "Spin–orbit coupling is left out, which can move the gradients at and beside Au. In our tests it moved some heavy elements' by next to nothing, and Bi's in Bi₂Se₃ by over half."], "caution": "Some of these results are doubtful; see the notes after them.", "values": {"sites": {"Ba": {"Vzz_1e21_V_per_m2": -1.44, "asymmetry": 0.0, "isotope": "137Ba", "quadrupole_coupling_size_MHz": 8.19, "highest_NQR_line_MHz": 4.1}, "Au": {"Vzz_1e21_V_per_m2": 38.3, "asymmetry": 0.0, "Vzz_axis": "along ⟨111⟩", "isotope": "197Au", "quadrupole_coupling_size_MHz": 507, "highest_NQR_line_MHz": 254}, "Ge": {"Vzz_1e21_V_per_m2": -1.6, "asymmetry": 0.0, "isotope": "73Ge", "quadrupole_coupling_size_MHz": 7.56, "highest_NQR_line_MHz": 1.26}}}, "structure": {"cell": {"a": 6.941}, "sites": [["Ba", "4a", 0.1092, 0.1092, 0.1092], ["Au", "4a", 0.4025, 0.4025, 0.4025], ["Ge", "4a", 0.8233, 0.8233, 0.8233]], "relaxed_in": "r²SCAN", "starting_structure": "a calculated one from the Alexandria database"}, "ground_state": {"method": "r²SCAN", "program": "dft", "energy_above_hull_meV_per_atom": 32, "magnetic_order": "none"}, "notes_on_the_results": {"notes": ["Among the atoms of Au, Vzz lies along 4 different directions.", "By Löwdin's projections in the DFT code, Au's d orbitals hold 9.59 electrons, and dxy + dx²−y² − (dxz + dyz)/2 − dz² is −0.10, with z along the axis of Vzz. These counts move charge from anions to cations, so they compare only between sites with like neighbours, and to about 0.03 electron. A positive imbalance makes Vzz more positive, but uneven p orbitals, which aren't counted, often outweigh it.", "The gradient at Au is less sure than the known error says. Those of linear gold(I) were 11 to 38% too small, and those of square-planar gold(III) up to 1.9 mm/s off, most of all where the measured one is near zero.", "At Ba and Ge, a coarser mesh of k-points may change the gradient by up to a quarter, or by 0.04 × 10²¹ V/m² where it is small."]}, "run_times": {"this_property": ["r²SCAN single point with electric field gradients (12 atoms, 9×9×9 k-mesh): 1.7 min on 4 vCPUs (Intel Xeon).", "r²SCAN single point with electric field gradients on a coarser k-mesh as a check (12 atoms, 250 k-points): 18 s on 4 vCPUs (Intel Xeon).", "r²SCAN single point (12 atoms, 250 k-points): 45 s on 4 vCPUs (AMD EPYC).", "Together these used 11 vCPU-minutes."]}}